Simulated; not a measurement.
{"formula": "InGeO3", "space_group": "P-31m", "property": "orbital make-up of the electronic states", "method": {"name": "r²SCAN, with Löwdin's projections of the states", "program": "our DFT code", "known_error": "In our tests on 61 crystals, our DFT code and VASP agreed within 0.05 eV on a centre and 1 point on a share nine times in ten, but another choice of orbitals often changes a share by 10 to 60% of itself, and typically moves a centre by 0.1 eV, or by 0.3 for an early metal's d and 0.7 for a metal's p."}, "notes": ["Our DFT code projects the states on free atoms' orbitals, made orthogonal by Löwdin's method, and our own script averages over energy, so counts and shares are approximate.", "A shell's centre is the mean energy of the middle 80% of its filled states, over all its element's atoms, and its marks are the means around their 10% and 90% points. Its count includes its share of the bonds, so a formally empty shell has one too.", "What a shell has below the lowest energy that is counted, as in the 2s bands of N, O and F, is left out, so its count can be short.", "Energies are from the valence-band top, and states are counted down to −12 eV, or −17 for In 5s and Ge 4s. A shell may have gaps between its marks, so its centre is a mean and needn't be a level. Weight in a distant band can pull a mark far out, and the centre too.", "The shares of the highest filled and the lowest empty state are means over any states that are degenerate with them. Those within 0.3 eV can differ, since a flatter band nearby can outweigh that state.", "The rest of the states lies in shells that aren't named, such as most elements' outer s, or in no orbital, as between the atoms.", "These states are calculated without spin–orbit coupling, which would split In 5p.", "The remaining notes are on the crystal's structure and ground state.", "The gap of an oxide of Zn, Cd, In or tetravalent Sn in r²SCAN is often half the real one."], "values": {"filled_shells": {"In 5s": {"electrons_per_atom": 0.5, "centre_eV": -5.55, "lower_mark_eV": -7.8, "upper_mark_eV": -3.3}, "In 5p": {"electrons_per_atom": 0.7, "centre_eV": -3.99, "lower_mark_eV": -6.5, "upper_mark_eV": -1.9}, "Ge 4s": {"electrons_per_atom": 0.8, "centre_eV": -7.43, "lower_mark_eV": -9.5, "upper_mark_eV": -2.3}, "Ge 4p": {"electrons_per_atom": 1.3, "centre_eV": -4.01, "lower_mark_eV": -6.7, "upper_mark_eV": -1.4}, "O 2p": {"electrons_per_atom": 5.0, "centre_eV": -2.86, "lower_mark_eV": -6.0, "upper_mark_eV": -1.2}}, "shares_within_0.3_eV_of_the_valence_band_top_percent": {"O 2p": 74, "Ge 4p": 12, "Ge 4s": 7, "In 5p": 1, "the rest": 5}, "shares_within_0.3_eV_of_the_conduction_band_bottom_percent": {"In 5s": 37, "Ge 4s": 28, "O 2p": 12, "Ge 4p": 1, "In 5p": 1, "the rest": 21}, "shares_of_the_highest_filled_state_percent": {"O 2p": 75, "Ge 4p": 13, "Ge 4s": 7, "the rest": 5}, "shares_of_the_lowest_empty_state_percent": {"In 5s": 40, "Ge 4s": 30, "O 2p": 9, "the rest": 22}}, "structure": {"cell": {"a": 5.316, "c": 5.959}, "sites": [["In", "2c", "1/3", "2/3", 0], ["Ge", "2e", 0, 0, 0.2967], ["O", "6k", 0.317, 0, 0.1973]], "relaxed_in": "r²SCAN", "starting_structure": "a calculated one from the Alexandria database"}, "ground_state": {"method": "r²SCAN", "program": "our DFT code", "energy_above_hull_meV_per_atom": 82, "magnetic_order": "none"}, "run_times": {"this_property": ["Our DFT code, r²SCAN single point with density of states (10 atoms, 180 k-points, 1,440-point k-mesh for the density of states): 10 s on 16 vCPUs (AMD EPYC)."]}}